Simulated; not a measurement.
{"formula": "NbV3(PO4)6", "space_group": "P1", "property": "relaxed structure and formation energy", "method": {"name": "r²SCAN+U (U = 1 eV on V)", "program": "dft", "known_error": "On oxides and halides with a U in our tests, it missed measured formation enthalpies by 0.03 eV per atom and volumes by 1% on average. Its competing phases and elements may have used one too. Put on one zero, their energies agreed within 0.13 meV per atom in nine of ten, but about one magnetic run in fifty ended in another state."}, "notes": ["A learned potential took the relaxation's first steps, and DFT finished it. No distortion of lower symmetry was looked for, except any that an order of spins or orbitals brings, so the crystal may be unstable against one.", "The hull is built from a list of measured and predicted phases of these elements, in the same method. Most of those were relaxed by a learned potential and then loosely by DFT, which in a few left the potential's cell as it was.", "The energies of the metals with a U, and of O₂, F₂ and Cl₂, each have a shift that is fitted to measured formation enthalpies.", "A label such as V1 counts that element's sites, in the structure's order.", "The formation energy is relative to bcc Nb, V's fitted energy, black P (measured enthalpies usually start from red P or else from white P, which lies higher) and O₂'s fitted energy.", "In our tests on six oxides and oxyhalides of Ti or V with one d electron, the gap in r²SCAN with a U was 0.1 to 0.7 eV too narrow in three, but about 0.8 too wide in the three whose measured gaps are only 0.1 to 0.2 eV.", "r²SCAN+U can choose the wrong magnetic order, or give one to a crystal that really has none.", "A U can give moments to a compound with one d electron that really has none, as it does the metal SrVO₃, and VO₂, whose ions really pair.", "With a U, an order of the d orbitals can distort a crystal far more than it really does."], "caution": "Some of these results are doubtful; see the notes after them.", "structure": {"cell": {"a": 8.431, "b": 8.467, "c": 8.698, "alpha": 118.77, "beta": 90.26, "gamma": 119.86}, "sites": [["Nb", "1a", 0, 0, 0], ["V", "1a", 0.2871, 0.5741, 0.8497], ["V", "1a", 0.5023, 0.0022, 0.504], ["V", "1a", 0.7819, 0.5666, 0.3439], ["P", "1a", 0.1068, 0.7711, 0.1716], ["P", "1a", 0.1768, 0.781, 0.6687], ["P", "1a", 0.4021, 0.5152, 0.1784], ["P", "1a", 0.6079, 0.4958, 0.6716], ["P", "1a", 0.6605, 0.0643, 0.1696], ["P", "1a", 0.8912, 0.0624, 0.6614], ["O", "1a", 0.0106, 0.6659, 0.4996], ["O", "1a", 0.08, 0.2655, 0.7061], ["O", "1a", 0.1037, 0.9426, 0.1526], ["O", "1a", 0.1394, 0.6296, 0.0002], ["O", "1a", 0.1577, 0.9382, 0.8425], ["O", "1a", 0.1769, 0.6101, 0.6837], ["O", "1a", 0.2063, 0.3116, 0.1403], ["O", "1a", 0.2712, 0.8998, 0.3478], ["O", "1a", 0.3688, 0.9276, 0.6501], ["O", "1a", 0.4001, 0.5419, 0.0197], ["O", "1a", 0.4396, 0.7124, 0.3612], ["O", "1a", 0.4425, 0.5223, 0.7123], ["O", "1a", 0.4846, 0.8854, 0.9974], ["O", "1a", 0.5521, 0.2769, 0.6412], ["O", "1a", 0.5562, 0.474, 0.198], ["O", "1a", 0.6251, 0.0598, 0.341], ["O", "1a", 0.6387, 0.4961, 0.5018], ["O", "1a", 0.7254, 0.0932, 0.6458], ["O", "1a", 0.7275, 0.2827, 0.2019], ["O", "1a", 0.7914, 0.6783, 0.8405], ["O", "1a", 0.8294, 0.0369, 0.1398], ["O", "1a", 0.8486, 0.8641, 0.4802], ["O", "1a", 0.8898, 0.0292, 0.8216], ["O", "1a", 0.9148, 0.6223, 0.1797]], "relaxed_in": "r²SCAN+U (U = 1 eV on V)", "before_relaxation": {"source": "a calculated one from the Materials Project", "space_group": "R3", "cell": {"a": 8.622, "c": 21.783}, "sites": [["Nb", "3a", 0, 0, 0], ["V", "3a", 0, 0, 0.2181], ["V", "3a", 0, 0, 0.5012], ["V", "3a", 0, 0, 0.7184], ["P", "9b", 0.0462, 0.378, 0.7789], ["P", "9b", 0.0579, 0.6747, 0.2764], ["O", "9b", 0.0242, 0.192, 0.7706], ["O", "9b", 0.0238, 0.8339, 0.5524], ["O", "9b", 0.0317, 0.2027, 0.0544], ["O", "9b", 0.0325, 0.8368, 0.2695], ["O", "9b", 0.1607, 0.4667, 0.8356], ["O", "9b", 0.1624, 0.6984, 0.6158], ["O", "9b", 0.1646, 0.696, 0.3349], ["O", "9b", 0.1679, 0.4759, 0.1196]]}}, "values": {"formation_energy_eV_per_atom": -2.509, "energy_above_hull_meV_per_atom": 14, "band_gap_eV": 0.74, "gap_is_direct": true, "least_direct_gap_eV": 0.74, "density_g_per_cm3": 3.03, "volume_Å3_per_atom": 13.15, "magnetic_order": "ferromagnetic", "kind_of_order_is_decided_in_this_method": false, "net_moment_μB_per_formula_unit": 2.0, "dimensions_of_bonding": 3, "is_polar": true, "nearest_neighbours_Å": {"P–O": 1.5, "V–O": 1.81, "Nb–O": 1.93}, "neighbours": {"Nb": "6 O at 1.93 to 2.00 Å [NbO₆ octahedron, angles 87 to 95°]", "V1 and V3": "6 O at 1.84 to 1.95 Å [VO₆ octahedron, angles 87 to 93°]", "V2": "6 O at 1.81 to 1.90 Å [VO₆ octahedron]", "P1, P2, P3, P4, P5 and P6": "4 O at 1.50 to 1.56 Å", "O1, O2, O4, O6, O8, O9, O10, O11, O12, O13, O14, O15, O16, O17, O18, O19, O22 and O24": "1 P at 1.50 to 1.56 Å and 1 V at 1.81 to 1.95 Å (P–O–V 143 to 163°)", "O3, O5, O7, O20, O21 and O23": "1 P at 1.53 to 1.56 Å and 1 Nb at 1.93 to 2.00 Å (P–O–Nb 146 to 154°)"}, "lowest_mixture_of_other_formulas": [{"formula": "VP2O7", "space_group": "P-1", "share_of_atoms": 0.392, "formation_energy_eV_per_atom": -2.462, "structure_is_from": "Alexandria"}, {"formula": "Nb3V(PO4)6", "space_group": "R3", "share_of_atoms": 0.333, "formation_energy_eV_per_atom": -2.697, "structure_is_from": "the Materials Project"}, {"formula": "VO(PO4)", "space_group": "P4/n", "share_of_atoms": 0.275, "formation_energy_eV_per_atom": -2.397, "structure_is_from": "the Materials Project"}], "energy_above_that_mixture_meV_per_atom": 14}, "notes_on_the_results": {"notes": ["The crystal's relaxation began in space group R3 with 34 atoms in the primitive cell, and didn't keep that symmetry.", "Through its 6 O, Nb shares corners with 6 P. Through its 6 O, each V shares corners with 6 P. Through its 4 O, each P shares corners with 1 Nb and 3 V.", "Another structure of this formula, one from the Materials Project in space group R3, lies 2 meV per atom above the crystal, which counts as a tie, and has nearly the same volume.", "The magnetic order is undecided, since the lowest states are too close to rank with confidence.", "The gap depends on the order: in r²SCAN+U and on the same k-points, another state, with opposed spins and no net moment, has a gap that is 0.06 eV wider.", "Occupations of the d shells' natural orbitals, out of 1 for each spin, with U = 1 eV on V: V3, majority 0.96, 0.32, 0.27, 0.23 × 2 and minority 0.28, 0.26, 0.18 × 2, 0.12; V2, majority 0.34, 0.33 × 2, 0.30, 0.28 and minority 0.33 × 2, 0.27 × 2, 0.26; V1, majority 0.97, 0.32, 0.27, 0.23, 0.22 and minority 0.28, 0.26, 0.18, 0.17, 0.11.", "The electrons with a U may settle in several states, and this is the lowest that a search found in this cell. The orbitals with a U have less symmetry than the starting structure, and the atoms were free to follow.", "The band gap is direct, at the zone-boundary point k = (0.5, 0, −0.5). Both edges of the gap belong to the majority spin. Here k is in the reciprocal axes of the conventional cell."]}, "run_times": {"relaxation_and_ground_state": ["The learned potential PET-OMat, first guess at the structure, which DFT may not use (34 atoms): 12 s on 4 vCPUs (Intel Xeon).", "r²SCAN+U single point, 52 runs: from 10 s (34 atoms, 50 k-points, light settings) to 25 min (68 atoms, 64 k-points, spin-polarised) on 16 vCPUs (AMD EPYC), summing to 98 min.", "r²SCAN+U search for the lowest filling of the orbitals, 2 runs (34 atoms, spin-polarised, light settings): 8.0 min (9 k-points) and 14 min (8 k-points) on 4 vCPUs (AMD EPYC).", "r²SCAN+U search for the lowest filling of the orbitals (68 atoms, 4 k-points, spin-polarised, light settings): 60 s on 16 vCPUs (AMD EPYC).", "r²SCAN+U relaxation, 9 runs: from 28 s (34 atoms, 50 k-points, 8 steps) to 52 min (68 atoms, 64 k-points, spin-polarised, 19 steps) on 16 vCPUs (AMD EPYC), summing to 72 min.", "r²SCAN+U single point, 2 runs (68 atoms, 32 k-points, spin-polarised, light settings): 2.4 to 2.9 min each on 16 vCPUs (AMD EPYC).", "r²SCAN+U single point with band energies, 2 runs (34 atoms, 108 k-points, spin-polarised): 2.2 min (bands at 55 k-points) and 3.2 min (bands at 197 k-points) on 16 vCPUs (AMD EPYC).", "Together these used 50 vCPU-hours."]}}